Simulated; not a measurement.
{"formula": "AcPtGeO6", "space_group": "P312", "property": "orbital make-up of the electronic states", "method": {"name": "r²SCAN, with Löwdin's projections of the states", "program": "our DFT code", "known_error": "In our tests on 61 crystals, our DFT code and VASP agreed within 0.05 eV on a centre and 1 point on a share nine times in ten, but another choice of orbitals often changes a share by 10 to 60% of itself, and typically moves a centre by 0.1 eV, or by 0.3 for an early metal's d and 0.7 for a metal's p."}, "notes": ["Our DFT code projects the states on free atoms' orbitals, made orthogonal by Löwdin's method, and our own script averages over energy, so counts and shares are approximate.", "A shell's centre is the mean energy of the middle 80% of its filled states, over all its element's atoms, and its marks are the means around their 10% and 90% points. Its count includes its share of the bonds, so a formally empty shell has one too.", "What a shell has below the lowest energy that is counted, as in the 2s bands of N, O and F, is left out, so its count can be short.", "Energies are from the Fermi level, and states are counted down to −12 eV, or −17 for Ge 4s. A shell may have gaps between its marks, so its centre is a mean and needn't be a level. Weight in a distant band can pull a mark far out, and the centre too.", "Densities of states are of both spins, and are converged to about 5%, except beside narrow peaks and in dips. Those at the Fermi level are averaged over about 0.1 eV, so beside a steep edge they take in its tail.", "The rest of the states lies in shells that aren't named, such as most elements' outer s, or in no orbital, as between the atoms. Most metals' empty p shells aren't projected on, so their neighbours' counts and shares take in part of that weight.", "The d shell of Ac is wide enough to take in part of the neighbours' states, so its weight in the filled states and at the Fermi level can be too high.", "The f shell of Ac is empty in the free atom, so its count is mixed in from other states, and its weight in the filled states and at the Fermi level depends much on the projection.", "These states are calculated without spin–orbit coupling, which would split Pt 5d.", "The remaining notes are on the crystal's structure and ground state.", "Without a U, r²SCAN can turn an insulating oxide or halide with moments into a metal.", "The magnetic orders were compared without spin–orbit coupling, which is strong on Pt, and can change which is lowest.", "r²SCAN can give a metal moments that are too large, or that the real one lacks, and can choose the wrong order."], "caution": "The crystal's structure or ground state is in some doubt; see the notes after the results.", "structure": {"cell": {"a": 5.137, "c": 5.398}, "sites": [["Pt", "1a", 0, 0, 0], ["Ac", "1d", "1/3", "2/3", 0.5], ["Ge", "1e", "2/3", "1/3", 0], ["O", "6l", 0.3445, 0.0488, 0.8008]], "relaxed_in": "r²SCAN", "starting_structure": "a calculated one from the Alexandria database"}, "values": {"filled_shells": {"Pt 5d": {"electrons_per_atom": 7.3, "centre_eV": -4.31, "lower_mark_eV": -6.7, "upper_mark_eV": -0.4}, "Ac 6d": {"electrons_per_atom": 0.9, "centre_eV": -3.45, "lower_mark_eV": -6.4, "upper_mark_eV": -1.1}, "Ac 5f": {"electrons_per_atom": 0.4, "centre_eV": -2.9, "lower_mark_eV": -6.0, "upper_mark_eV": -0.8}, "Ge 4s": {"electrons_per_atom": 0.6, "centre_eV": -7.52, "lower_mark_eV": -8.5, "upper_mark_eV": -3.8}, "Ge 4p": {"electrons_per_atom": 0.9, "centre_eV": -4.9, "lower_mark_eV": -6.7, "upper_mark_eV": -2.3}, "O 2p": {"electrons_per_atom": 4.8, "centre_eV": -3.13, "lower_mark_eV": -6.4, "upper_mark_eV": -1.0}}, "states_at_the_fermi_level_per_eV_per_atom": 0.25, "mean_states_per_eV_per_atom_in_ranges_from_the_fermi_level": {"−1.5 to 0 eV": 0.52, "−0.3 to 0 eV": 0.45, "0 to 0.3 eV": 0.34, "0 to 1.5 eV": 0.074}, "shares_at_the_fermi_level_percent": {"O 2p": 58, "Pt 5d": 36, "Ac 6d": 1, "Ac 5f": 1, "Ge 4p": 1, "the rest": 2}, "states_at_the_fermi_level_per_eV_per_atom_of_its_element": {"Pt 5d": 0.79, "Ac 6d": 0.03, "Ac 5f": 0.026, "Ge 4s": 0.005, "Ge 4p": 0.015, "O 2p": 0.21}}, "ground_state": {"method": "r²SCAN", "program": "our DFT code", "energy_above_hull_meV_per_atom": 59, "magnetic_order": "ferromagnetic", "kind_of_order_is_decided_in_this_method": false}, "notes_on_the_results": {"notes": ["Within 1.5 eV of the Fermi level the density of states, per eV and atom and averaged over about 0.1 eV, is highest (1.13) at the lower end of that range. Within 1.5 eV of the Fermi level it is lowest (0.000) at the upper end of that range.", "The remaining notes are on the crystal's structure and ground state.", "The magnetic order is undecided, since the lowest states are too close to rank with confidence.", "A distortion to a lower symmetry strains the crystal by up to 1.4% and shifts atoms by up to 0.04 Å, which is averaged out in the structure that is given."]}, "run_times": {"this_property": ["Our DFT code, r²SCAN single point with density of states (9 atoms, 448 k-points, 2,700-point k-mesh for the density of states, spin-polarised): 2.9 min on 16 vCPUs (Intel Xeon)."]}}